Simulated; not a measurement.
{"step": "Ge–H → H in one of that atom's back bonds", "site": "a dangling bond on Ge, backed by three Ge", "place": "0.6 Å into the Ge from interface 1, the upper (001) face of Ge under HfO₂", "stack": "HfO₂ on Ge(001)", "series": ["the step X–H → H in one of that atom's back bonds (X is the site's own atom), at the dangling bonds in a stack of HfO₂ on Ge(001)"], "model": "The clean cell has 215 atoms and is 11.4 × 11.4 Å in the plane. It repeats 15 Å of Ge and 13 Å of amorphous HfO₂, with no vacuum. The cell is a periodic stack of 15 Å of Ge(001), at its own r²SCAN lattice in the plane, and 13 Å of amorphous HfO₂, of about 10.0 g/cm³. The channel's two faces have 24 Ge–O and 4 Ge–H bonds, and 2 Ge–Ge between their own atoms. The film has just enough oxygen to close every shell. The learned potentials NEP89 and PET-MAD melted the film and cooled it over about 160 ps, with restraints that kept the faces' chosen bonds, the layers and a small dipole, and kept it from crystallising. It was chosen from several such quenches for a clean gap and a weak field in the channel, in r²SCAN. r²SCAN made and undid 12 defects in it, to let it settle, and relaxed its atoms and its period. A real interface has many local structures, and this is only one model.", "method": "Plane-wave PAW DFT in our DFT code, with waves that fade out about a cutoff of 510 eV and end at 561, the one k-point (¼, ¼, ¼) and 0.01 eV of Gaussian smearing. A model of springs sketched routes for this step, with its possible partners and the sides from which they meet. A learned potential followed those, and proposed 3 routes. The meta-GGA r²SCAN took a single point at each one's top, and relaxed the ends of each, with all atoms free in a fixed lattice. It ran a climbing-image nudged elastic band of five inner images on 1 of them. The screened hybrid HSE06 then relaxed that route's ends and band again. The values in the double range-separated hybrid HISS are single points on HSE06's structures. The values in the GGA RPBE are single points on r²SCAN's structures. The periodic images of each stage's fitted dipole are removed by this study's own model of layered dielectrics. Every functional's start, top and end were solved with a search for lower electronic states. This is one step at one site of one model, and another mechanism can be lower. The energies have no vibrations, tunnelling or temperature.", "known_errors": "Against 10 measured activation energies of H₂'s reaction with dangling bonds and of the H's loss, with zero-point terms, HSE06 was 0.35 eV off on average (16% of their size). That missed our marks, but beat predicting no change between like cases. The others' mean misses were: HISS 0.36 eV (17%), r²SCAN 0.39 eV (18%). At the Si and Ge of a channel, its barriers counted from H₂ in the gas were on average 0.33 eV too low (21%), and its energies to free an H atom 0.48 eV too high (18%). Some of the measured barriers count from H₂ dissolved in the oxide, which could move that first error by 0.1 eV (6%) either way. Those are all in Si, SiGe, SiC or SiO₂, and no other material's, passivant's or step's energy was checked. In 162 cases drawn at random, a wider search from another seed found a top over 0.1 eV lower in r²SCAN for 11, by up to 1.05 eV (65% of its barrier). In 124 cases, VASP's r²SCAN barrier on the same structures differed by 0.01 eV on average (0.9%).", "notes": ["In HSE06 and r²SCAN H216 ends on Ge73 alone, and not midway in a bond.", "In r²SCAN another route's start, with the reactants placed otherwise, lies 0.14 eV under this one's, so the barrier from there is that much higher."], "conventions": "The reaction energy is the end's less the start's. Each is this route's own local minimum, with the reactants or the products side by side, and their lowest form can lie well under it. Atoms keep their numbers in the clean stack, but for added ones and the site's own H, which follow those, and z runs across the layers. Each near atom is given in one periodic image, so a bond may cross the cell's edge. An IAO charge is an atom's charge in our DFT code's intrinsic atomic orbitals.", "bonds_in_HSE06": {"broken": ["Ge83–H216"], "formed": ["Ge73–H216"]}, "barrier_eV": {"HSE06": 0.42, "HISS": 0.54, "r²SCAN": 0.34, "RPBE": 0.24}, "reverse_barrier_eV": {"HSE06": 0.14, "HISS": 0.21, "r²SCAN": 0.12, "RPBE": 0.09}, "reaction_energy_eV": {"HSE06": 0.28, "HISS": 0.33, "r²SCAN": 0.22, "RPBE": 0.16}, "eV over the neutral passivated site alone": {"start": {"HSE06": 0.08, "HISS": 0.19, "r²SCAN": 0.08, "RPBE": 0.02}, "top": {"HSE06": 0.5, "HISS": 0.74, "r²SCAN": 0.42, "RPBE": 0.26}, "end": {"HSE06": 0.36, "HISS": 0.53, "r²SCAN": 0.29, "RPBE": 0.18}}, "agreement_of_the_functionals": {"spread_of_the_barrier": "0.30 eV, or 71% of HSE06's barrier", "all_give_the_reaction_energy_one_sign": true}, "paths": {"HSE06": {"distance_along_it_angstrom": [0.0, 0.4, 0.81, 1.22, 1.55, 1.88, 2.15], "uncorrected_energy_eV": [0.0, 0.06, 0.28, 0.43, 0.36, 0.29, 0.27], "lengths_angstrom": {"Ge73–Ge83": [3.16, 3.16, 3.22, 3.26, 3.37, 3.49, 3.54], "Ge73–H216": [2.73, 2.49, 2.16, 1.81, 1.64, 1.57, 1.55], "Ge83–H216": [1.52, 1.52, 1.57, 1.72, 1.91, 2.05, 2.12]}}, "r²SCAN": {"distance_along_it_angstrom": [0.0, 0.34, 0.78, 1.17, 1.5, 1.82, 2.1], "uncorrected_energy_eV": [0.0, 0.04, 0.23, 0.35, 0.29, 0.23, 0.21], "lengths_angstrom": {"Ge73–Ge83": [3.19, 3.2, 3.23, 3.27, 3.35, 3.47, 3.54], "Ge73–H216": [2.75, 2.56, 2.18, 1.84, 1.65, 1.58, 1.56], "Ge83–H216": [1.52, 1.52, 1.57, 1.71, 1.88, 2.02, 2.1]}}}, "hydrogen's_vibrations_in_r²SCAN": {"moving_atoms_with_all_others_held": ["H216"], "harmonic_modes_per_cm": {"start": [520, 683, 2139], "top": ["207i", 683, 1246], "end": [491, 634, 1837]}, "zero_point_energy_to_add_eV": {"barrier": {"H": -0.088, "D": -0.062}, "reverse_barrier": {"H": -0.064, "D": -0.045}, "reaction_energy": {"H": -0.024, "D": -0.017}}}, "rates": {"about": "Estimates as (kT/h) exp(−barrier/kT), with any zero-point term above, and with no entropy or tunnelling. They are for atoms that already lie as at that end, so the supply of a reactant isn't in them. A barrier under 0.15 eV has none, nor has a path with no top between its ends, or an end that is held or that lies over a dip. The isotope ratio is from the harmonic partition functions of the modes above. An error of 0.1 eV is a factor of 18 at 125 °C, and of 6 at 400 °C.", "forward at 125 °C": {"log10_per_second": {"HSE06": 8.7, "HISS": 7.2, "r²SCAN": 9.7, "RPBE": 11.0}, "spread_in_decades": 3.8, "rate_over_that_with_D_for_every_moving_H": 2.4}, "forward at 400 °C": {"log10_per_second": {"HSE06": 10.7, "HISS": 9.8, "r²SCAN": 11.3, "RPBE": 12.0}, "spread_in_decades": 2.2, "rate_over_that_with_D_for_every_moving_H": 1.8}}, "electrons_in_HSE06": {"gap of Ge, eV": 0.67, "start": {"iao_charges": {"H216": -0.04, "Ge83": 0.48, "Ge73": -0.18}}, "top": {"iao_charges": {"H216": -0.02, "Ge83": 0.41, "Ge73": -0.08}, "localised orbitals over the valence edge of Ge": [{"eV": -0.12, "spin": "both", "filling": 1.0, "largest_shares": {"Ge73": 0.12, "Ge83": 0.12, "H216": 0.08, "Ge86": 0.04}}]}, "end": {"iao_charges": {"H216": -0.04, "Ge83": 0.32, "Ge73": 0.03}, "localised orbitals over the valence edge of Ge": [{"eV": -0.21, "spin": "both", "filling": 1.0, "largest_shares": {"Ge83": 0.21, "Ge80": 0.1, "Ge86": 0.06, "H216": 0.04}}]}}, "ends_in_HSE06": {"start": [{"atom": "H216", "bonds_angstrom": {"Ge83": 1.517}}, {"atom": "Ge83", "bonds_angstrom": {"H216": 1.517, "O120": 1.847, "Ge80": 2.436, "Ge86": 2.46}, "bond_angles_degrees": [98.8, 105.1, 108.4, 112.3, 113.1, 117.0]}, {"atom": "Ge73", "bonds_angstrom": {"Ge65": 2.491, "Ge68": 2.492, "Ge82": 2.523}, "bond_angles_degrees": [94.8, 97.6, 104.4]}], "end": [{"atom": "H216", "bonds_angstrom": {"Ge73": 1.552}}, {"atom": "Ge83", "bonds_angstrom": {"O120": 1.899, "Ge86": 2.557, "Ge80": 2.561}, "bond_angles_degrees": [91.5, 98.5, 100.3]}, {"atom": "Ge73", "bonds_angstrom": {"H216": 1.552, "Ge68": 2.451, "Ge82": 2.457, "Ge65": 2.462}, "bond_angles_degrees": [104.0, 105.9, 106.7, 108.9, 114.6, 117.0]}]}, "near_atoms_in_HSE06_angstrom": {"start": {"H216": [-0.46, 0.22, 0.92], "Ge83": [-1.82, 0.37, 0.25], "Ge73": [0.66, -0.67, -1.41], "O181": [2.58, 0.54, 1.52], "O174": [-0.18, 0.58, 3.08], "Ge80": [-2.0, 2.01, -1.54], "Ge86": [-2.84, -1.79, -0.34], "Ge82": [2.03, -2.4, -0.2], "Hf203": [1.38, 1.82, 2.55], "O120": [-2.97, 0.86, 1.61], "O136": [-0.46, 2.83, 2.17], "Ge65": [-0.35, -2.28, -3.02], "Ge68": [2.26, 0.41, -2.98], "O89": [0.97, -3.72, 0.64], "O93": [2.98, -2.25, 1.27], "O211": [1.69, -1.76, 3.27], "O97": [-3.39, -2.11, 1.32], "Hf205": [-1.92, 1.66, 3.37], "Ge78": [-1.75, -3.66, -1.5], "O146": [-1.38, -1.61, 4.05], "Ge72": [-3.28, 0.61, -3.17], "Ge88": [-3.7, 3.42, -0.42], "Hf139": [-4.45, -0.99, 2.6], "O91": [-5.0, 2.14, -0.22], "Ge74": [3.6, -3.62, -1.7]}, "top, those over 0.1 Å from the start": {"H216": [0.0, 0.0, 0.0], "Ge83": [-1.63, 0.4, 0.39], "Ge73": [0.82, -0.78, -1.42], "Ge86": [-2.75, -1.74, -0.3], "Ge82": [2.12, -2.49, -0.2]}, "end, those over 0.1 Å from the start": {"H216": [0.23, 0.0, -0.64], "Ge83": [-1.47, 0.4, 0.55], "Ge73": [0.99, -0.93, -1.62], "Ge80": [-1.91, 1.9, -1.48], "Ge86": [-2.67, -1.7, -0.26], "Ge82": [2.18, -2.56, -0.21], "Ge65": [-0.46, -2.33, -3.03], "Ge68": [2.36, 0.51, -3.05], "O97": [-3.29, -2.1, 1.38], "Ge88": [-3.6, 3.35, -0.41], "Ge74": [3.7, -3.7, -1.74]}}, "run_times": ["r²SCAN relaxation in our DFT code (215 atoms): 202 s on 16 vCPUs (AMD EPYC).", "r²SCAN single point with a search for lower states in our DFT code, 4 runs (215 atoms): 225 to 580 s each on 32 vCPUs (AMD EPYC, Intel Xeon).", "sketches of the reaction's routes from a model of springs: 4 s on 2 vCPUs (AMD EPYC).", "searches for saddles and their ends with a learned potential, and not DFT (215 atoms): 8 s on one shared H100.", "r²SCAN single point in our DFT code, 3 runs (215 atoms): 96 to 175 s each on 16 vCPUs (AMD EPYC, Intel Xeon).", "r²SCAN relaxation of a reaction's end in our DFT code, 6 runs (215 atoms): 149 to 295 s each on 16 vCPUs (AMD EPYC, AMD EPYC 9755, Intel Xeon).", "r²SCAN elastic band in our DFT code (215 atoms): 628 s on 32 vCPUs (AMD EPYC).", "HSE06 relaxation in our DFT code (215 atoms): 27 s on one H200.", "HSE06 single point with a search for lower states in our DFT code (215 atoms): 64 s on one H200.", "HSE06 relaxation of a reaction's end in our DFT code, 2 runs (215 atoms): 382 to 688 s each on 32 vCPUs (AMD EPYC, Intel Xeon).", "HSE06 elastic band in our DFT code (215 atoms): 127 s on one H100.", "HSE06 single point with a search for lower states in our DFT code, 3 runs (215 atoms): 67 s each on one H100.", "HISS single point with a search for lower states in our DFT code, 3 runs (215 atoms): 84 to 86 s each on one H100.", "HISS single point with a search for lower states in our DFT code (215 atoms): 97 s on one H200.", "RPBE single point with a search for lower states in our DFT code, 4 runs (215 atoms): 92 to 192 s each on 32 vCPUs (AMD EPYC, Intel Xeon).", "r²SCAN displacements of hydrogen in our DFT code, 3 runs (215 atoms): 414 to 781 s each on 16 vCPUs (AMD EPYC 9755, Intel Xeon 6975P-C)."]}